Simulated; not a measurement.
{"formula": "Cs2Cu3CoF10", "space_group": "P-1", "property": "refractive index and optical absorption", "method": {"name": "r²SCAN+U by independent particles, moved to HSE06's gap, without excitons, local fields, phonons or spin–orbit coupling", "program": "dft", "known_error": "We have no test on magnets, and in our tests on 54 other crystals with direct gaps over 1.2 eV, it missed the refractive index measured below the gap by 3% on average."}, "notes": ["The onsets share the error of HSE06's gap. In our tests on 44 magnetic insulators of 3d metals, HSE06 missed the measured gap, mostly an edge of absorption, by 0.7 eV on average, and was usually too wide.", "Coordinates of k are in the reciprocal axes of the conventional cell.", "The remaining notes are on the crystal's structure and ground state.", "r²SCAN+U can choose the wrong magnetic order, or give one to a crystal that really has none."], "caution": "Some of these results are doubtful; see the notes after them.", "structure": {"cell": {"a": 6.493, "b": 6.819, "c": 7.164, "alpha": 98.63, "beta": 116.58, "gamma": 110.16}, "sites": [["Cs", "2i", 0.2255, 0.367, 0.6315], ["Cu", "1a", 0, 0, 0], ["Cu", "1c", 0, 0.5, 0], ["Cu", "1d", 0.5, 0, 0], ["Co", "1f", 0.5, 0, 0.5], ["F", "2i", 0.1354, 0.7193, 0.9029], ["F", "2i", 0.1828, 0.028, 0.3006], ["F", "2i", 0.2849, 0.6629, 0.3022], ["F", "2i", 0.319, 0.1823, 0.0235], ["F", "2i", 0.3501, 0.9509, 0.6928]], "relaxed_in": "r²SCAN+U (U = 2.3 eV on Co)", "starting_structure": "a calculated one from the Alexandria database"}, "values": {"refractive_index_at_long_wavelengths": 1.54, "electronic_permittivity": 2.36, "refractive_index_at_589_nm": 1.55, "refractive_index_at_589_nm_by_polarisation": {"at 30° from b": 1.51, "at 52° from c": 1.56, "at 42° from c": 1.58}, "birefringence_at_long_wavelengths": 0.058, "birefringence_at_589_nm": 0.071, "abbe_number": 43, "onset_of_direct_absorption_at_1_per_μm_eV": 4.3, "onset_above_band_gap_eV": 1.1, "onset_of_direct_absorption_at_10_per_μm_eV": 4.51, "direct_absorption_at_589_nm_per_μm": 0, "efficiency_of_an_ideal_solar_cell_0.5_μm_thick_by_direct_absorption_percent": 0.0}, "ground_state": {"method": "r²SCAN+U", "program": "dft", "energy_above_hull_meV_per_atom": 0, "magnetic_order": "ferrimagnetic"}, "notes_on_the_results": {"notes": ["Every transition is moved up by 3.11 eV, which makes the least direct gap 4.30 eV, as in HSE06. The band gap in HSE06 is 3.21 eV, and without a phonon or the flip of a spin nothing is absorbed between the two.", "The transition across r²SCAN+U's least direct gap, at a point near k = (0.01, 0.32, −0.04), is weak: its Kane energy 2|p|²/m is 0.03 eV, as a mean over polarisations. No transition at that point up to 3.0 eV higher has a mean Kane energy of 1 eV.", "Some polarisation reaches 1 per μm at 4.30 eV, and at 4.77 eV all of them do, a spread of 0.47 eV. The first polarisation lies at 50° from b and the last at 37° from c, 88° apart.", "Up to 11 eV, the mean ε₂, smoothed by 0.1 eV, has 5 peaks, of which the lowest in energy and the most prominent are 1.0 at 4.6 eV, 1.0 at 5.8 eV, 0.73 at 8.1 eV and 0.97 at 9.2 eV.", "The shift exceeds the gap that it corrects, so the strength of the absorption near the edge is uncertain. Where that absorption is strong, the index is uncertain too, even at long wavelengths. In a magnet one shift for all transitions is crude, and those within an ion's own shell, which colour many such crystals, are missing.", "The remaining notes are on the crystal's structure and ground state.", "The crystal has moments on Cu, which has no U, and in our tests on such compounds the gap in r²SCAN+U was typically a third of HSE06's."]}, "run_times": {"this_property": ["HSE06 single point with band energies (16 atoms, 36 k-points, bands at 7 k-points, spin-polarised): 2.0 min on 16 vCPUs (Intel Xeon).", "r²SCAN+U single point with independent-particle optics (16 atoms, 180 k-points, 138 bands, k·p interpolation between the k-points, spin-polarised): 72 s on 16 vCPUs (AMD EPYC).", "r²SCAN+U single point with independent-particle optics (16 atoms, 180 k-points, 1 k-point for the optics, 27 empty bands, spin-polarised): 2.2 min on 16 vCPUs (Intel Xeon).", "Together these used 86 vCPU-minutes."]}}